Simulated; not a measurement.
{"formula": "NaY(CO3)F2", "space_group": "Pnma", "property": "electronic permittivity and Born charges", "method": {"name": "HSE06 perturbation theory, with the ions held, on the structure from r²SCAN", "program": "dft", "known_error": "In our tests of HSE06 on 19 crystals without moments, the electronic permittivity was typically 2% from the measured one, and at worst 35% too low."}, "notes": ["The indices and the reflectance, at normal incidence, hold well below the gap and above the vibrations, and the polarisability is by Clausius and Mossotti's relation. A single permittivity is a mean over directions, and the single index and the reflectance follow from the mean electronic permittivity. The principal indices are listed lowest first, and the birefringence is their spread.", "Tensors have x along a and y in the plane of a and b, and a Born tensor is that of the atom at its site's listed position, with a row for each direction of the field. An element's sites are numbered in the structure's order.", "The structure's stability wasn't tested in HSE06.", "The remaining notes are on the crystal's structure and ground state.", "The gap in r²SCAN is typically 20 to 30% too narrow, by our tests."], "values": {"electronic_permittivity": 2.37, "refractive_index": 1.54, "principal_refractive_indices": [1.454, 1.538, 1.622], "birefringence": 0.168, "reflectance_below_the_gap": 0.045, "electronic_polarisability_Å3_per_formula_unit": 7.52, "electronic_permittivity_tensor": [[2.63, 0, 0], [0, 2.12, 0], [0, 0, 2.37]], "born_charges_e": [{"site": "Na", "mean": 1.14, "tensor": [[1.07, 0, 0.06], [0, 1.05, 0], [0.01, 0, 1.3]]}, {"site": "Y", "mean": 3.72, "tensor": [[4.24, 0, -0.05], [0, 3.63, 0], [-0.11, 0, 3.29]]}, {"site": "C", "mean": 2.24, "tensor": [[3.57, 0, -0.03], [0, 0.45, 0], [-0.17, 0, 2.7]]}, {"site": "O1", "mean": -1.66, "tensor": [[-3.39, 0, -0.08], [0, -0.63, 0], [-0.16, 0, -0.96]]}, {"site": "O2", "mean": -1.48, "tensor": [[-2.03, 0, -0.43], [0, -0.66, 0], [-0.37, 0, -1.75]]}, {"site": "O3", "mean": -1.53, "tensor": [[-1.65, 0, 0.22], [0, -0.59, 0], [0.13, 0, -2.35]]}, {"site": "F", "mean": -1.21, "tensor": [[-0.9, 0, -0.03], [-0.01, -1.62, 0.12], [-0.06, 0.18, -1.12]]}]}, "measured": ["Measured: refractive index 1.543 (at 589 nm, middle principal value).", "Measured: refractive index 1.457 (at 589 nm, least principal value)."], "structure": {"cell": {"a": 6.309, "b": 6.955, "c": 9.157}, "sites": [["Na", "4c", 0.1699, 0.25, 0.2178], ["Y", "4c", 0.0113, 0.25, 0.5773], ["C", "4c", 0.4579, 0.25, 0.5585], ["O", "4c", 0.1571, 0.25, 0.9567], ["O", "4c", 0.3346, 0.25, 0.447], ["O", "4c", 0.3672, 0.25, 0.6858], ["F", "8d", 0.0437, 0.5605, 0.6307]], "relaxed_in": "r²SCAN", "starting_structure": "a measured one from the Crystallography Open Database"}, "ground_state": {"method": "r²SCAN", "program": "dft", "energy_above_hull_meV_per_atom": 0, "magnetic_order": "none"}, "run_times": {"this_property": ["HSE06 single point (32 atoms, 8 k-points): 24 s on 16 vCPUs (Intel Xeon).", "HSE06 DFPT permittivity and Born charges with their ground state (32 atoms, 8 k-points, further k-points of its own for the field's response): 2.3 min on 16 vCPUs (Intel Xeon).", "Together these used 43 vCPU-minutes."]}}